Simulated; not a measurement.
{"formula": "Y2VMoSi2C", "space_group": "Cm", "property": "relaxed structure and formation energy", "method": {"name": "r²SCAN", "program": "dft", "known_error": "On alloys and other crystals with few anions or none in our tests, it missed measured formation enthalpies by 0.05 eV per atom and volumes by 1.5% on average. Its competing phases and elements may have used any of our builds. Put on one zero, their energies agreed within 0.13 meV per atom in nine of ten, but about one magnetic run in fifty ended in another state."}, "notes": ["A learned potential took the relaxation's first steps, and DFT finished it. No distortion of lower symmetry was looked for, except any that an order of spins or orbitals brings, so the crystal may be unstable against one.", "The hull is built from a list of measured and predicted phases of these elements, in the same method. Most of those were relaxed by a learned potential and then loosely by DFT, which in a few left the potential's cell as it was.", "In our tests the cohesive energies of 22 transition metals missed by 0.4 eV per atom on average, and a compound carries its elements' errors in proportion.", "The states at the Fermi level are averaged over about 0.1 eV.", "A label such as Y1 counts that element's sites, in the structure's order.", "Our list of phases has no other structure of this formula, so none was compared."], "values": {"formation_energy_eV_per_atom": -0.7, "energy_above_hull_meV_per_atom": 18, "cohesive_energy_eV_per_atom": 5.77, "band_gap_eV": 0.0, "states_at_fermi_level_per_eV_per_atom": 0.41, "unenhanced_sommerfeld_coefficient_mJ_per_K2_per_mol_of_atoms": 0.96, "density_g_per_cm3": 5.43, "volume_Å3_per_atom": 17.18, "magnetic_order": "none", "dimensions_of_bonding": 3, "is_polar": true, "nearest_neighbours_Å": {"V–C": 1.94, "Mo–C": 2.04, "Si–Si": 2.48, "Y–C": 2.58}, "neighbours": {"Y1": "2 C at 2.58 Å (95° apart), 5 Si (2 at 3.00, 1 at 3.03 and 2 at 3.09 Å), 3 V (2 at 3.26 and 1 at 3.36 Å), 2 Mo at 3.26 Å and 1 Y at 3.49 Å", "Y2": "2 C at 2.58 Å (95° apart), 5 Si (2 at 3.01, 1 at 3.05 and 2 at 3.08 Å), 2 V at 3.24 Å, 3 Mo (2 at 3.25 and 1 at 3.35 Å) and 1 Y at 3.49 Å", "V": "1 C at 1.94 Å, 3 Si (2 at 2.50 and 1 at 2.56 Å), 2 Mo at 2.64 Å and 5 Y (2 at 3.24, 2 at 3.26 and 1 at 3.36 Å)", "Mo": "1 C at 2.04 Å, 3 Si (2 at 2.51 and 1 at 2.57 Å), 2 V at 2.64 Å and 5 Y (2 at 3.25, 2 at 3.26 and 1 at 3.35 Å)", "Si1": "1 Si at 2.48 Å, 2 Mo at 2.51 Å, 1 V at 2.56 Å and 5 Y (2 at 3.00, 1 at 3.05 and 2 at 3.08 Å)", "Si2": "1 Si at 2.48 Å, 2 V at 2.50 Å, 1 Mo at 2.57 Å and 5 Y (2 at 3.01, 1 at 3.03 and 2 at 3.09 Å)", "C": "1 V at 1.94 Å, 1 Mo at 2.04 Å (V–C–Mo 179°) and 4 Y at 2.58 Å [CVMoY₄ octahedron, angles 85 to 95°]"}, "shortest_distances_of_other_pairs_Å": {"V–V": 3.79, "Mo–Mo": 3.79}, "lowest_mixture_of_other_formulas": [{"formula": "Y2Mo2Si2C", "space_group": "C2/m", "share_of_atoms": 0.364, "formation_energy_eV_per_atom": -0.666, "structure_is_from": "Alexandria"}, {"formula": "YSi", "space_group": "Cmcm", "share_of_atoms": 0.234, "formation_energy_eV_per_atom": -0.9, "structure_is_from": "the Materials Project"}, {"formula": "V6C5", "space_group": "P3_112", "share_of_atoms": 0.191, "formation_energy_eV_per_atom": -0.662, "structure_is_from": "the Materials Project"}, {"formula": "Y15Si9C", "space_group": "P6_3mc", "share_of_atoms": 0.108, "formation_energy_eV_per_atom": -0.794, "structure_is_by_analogy": true}, {"formula": "V3Mo3Si2", "space_group": "R32", "share_of_atoms": 0.104, "formation_energy_eV_per_atom": -0.515, "structure_is_from": "the Materials Project"}], "energy_above_that_mixture_meV_per_atom": 18}, "structure": {"cell": {"a": 10.912, "b": 3.79, "c": 7.108, "beta": 125.11}, "sites": [["Y", "2a", 0, 0, 0], ["Y", "2a", 0.1444, 0, 0.5844], ["V", "2a", 0.3664, 0, 0.216], ["Mo", "2a", 0.78, 0, 0.3739], ["Si", "2a", 0.4402, 0, 0.6294], ["Si", "2a", 0.7079, 0, 0.9599], ["C", "2a", 0.5672, 0, 0.2901]], "relaxed_in": "r²SCAN", "before_relaxation": {"source": "a calculated one from the Open Quantum Materials Database", "space_group": "Cm", "cell": {"a": 10.938, "b": 3.788, "c": 7.106, "beta": 125.02}, "sites": [["Y", "2a", 0, 0, 0], ["Y", "2a", 0.1452, 0, 0.5859], ["V", "2a", 0.3666, 0, 0.2169], ["Mo", "2a", 0.7802, 0, 0.3759], ["Si", "2a", 0.4419, 0, 0.6316], ["Si", "2a", 0.7084, 0, 0.9606], ["C", "2a", 0.5672, 0, 0.2906]]}}, "notes_on_the_results": {"notes": ["The formation energy is relative to hcp Y (ferromagnetic in r²SCAN, unlike the real metal; the moments lower that metal by about 40 meV per Y atom), bcc V, bcc Mo, diamond Si and graphite.", "No lower state came from starting with parallel or opposed spins."]}, "run_times": {"relaxation_and_ground_state": ["The learned potential PET-OMat, first guess at the structure, which DFT may not use (7 atoms): 8 s on 4 vCPUs (AMD EPYC).", "r²SCAN single point, 8 runs (7 atoms): from 10 s (300 k-points, light settings) to 27 s (288 k-points, spin-polarised, light settings) on 4 vCPUs (AMD EPYC), summing to 2.1 min.", "r²SCAN single point, 5 runs: from 10 s (7 atoms, 756 k-points) to 29 s (14 atoms, 144 k-points, spin-polarised, light settings) on 16 vCPUs (AMD EPYC), summing to 1.7 min.", "r²SCAN relaxation (7 atoms, 360 k-points, 7 steps): 15 s on 16 vCPUs (AMD EPYC).", "r²SCAN single point with band energies (7 atoms, 432 k-points, bands at 482 k-points): 14 s on 16 vCPUs (AMD EPYC).", "Together these used 43 vCPU-minutes."]}}